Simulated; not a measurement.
{"material": "amorphous Ti₀.₇Ge₀.₃O₂ on InGaP₂", "family": "amorphous insulators on silicon, germanium and other cubic channels", "design": {"channel": "InGaP2", "host": "Ti", "guest": "Ge", "share": 0.3, "nitrogen": 0}, "what": "band alignment of amorphous Ti₀.₇Ge₀.₃O₂ and InGaP₂(001), as the mean of 10 stacks", "method": "A stack is periodic, with two abrupt interfaces on InGaP₂(001), and has no native oxide, interlayer or hydrogen. No fixed charge is added. Both of the channel's faces end in Ga and In. The insulator has just enough extra anions to take the electrons of the faces' cut bonds. The channel is an unstrained, ordered cell of eight atoms, and not a random alloy. The insulator was melted and quenched between the faces by the learned potential PET-MAD, with every mass set to 25 u, under restraints that keep the channel whole, its back bonds free of anions, the anions apart and the film unpolarised. Then r²SCAN relaxed it for up to about eight steps at one k-point, with the channel's inner planes held, and lined up the two sides by the potentials at their atoms. The insulator's edges are medians over 6 cells of the glass alone, which PET-MAD quenched and r²SCAN relaxed. They are from PBE0 with 1/ε∞ of exact exchange, in one snapshot of PET-MAD's zero-point and 300 K vibrations. The channel's edges are HSE06's at r²SCAN's lattice, with the valence edge raised as spin–orbit coupling raises r²SCAN's. The code is our DFT code, but for the channel's lattice and spin–orbit shift and the glass's ε∞, which are VASP's. VASP is version 6.6.1, in our patched build r9 for the channel, and our patched build r10 for the permittivity. Stacks and cells of the glass are tested by their structures, with limits of our own, and those that fail are left out of the means. A stack fails if no chain of bonds leads through its insulator, if it holds a molecule of N₂, or if it partly crystallised. A cell of the glass fails for either of the last two reasons, and also counts as partly crystallised if neighbouring cations' bond-order vectors q₆ overlap by over 0.5 on average. One with a bond between two anions is also run in r²SCAN on 2×2×2 k-points, and fails unless it has a gap of at least 0.5 eV there. Any that fail several tests are counted under only one. The method's own check against measurements was made without these tests. In 4 of the 6 cells of the glass that count, the conduction edge passes over a different number of empty levels in the snapshot than at rest, so its shift with the vibrations is partly a change of level. PET-MAD gives forces in two ways, as the gradient of its energy and by a quicker direct prediction, which needn't agree with it. The glass alone was quenched with the gradient. The stacks, and the glasses in the method's own check against measurements, were quenched with the direct forces. On average, the middles of the stacks' films are 89% as dense as the glass. In 3 of the 10 stacks that count, a cation is bonded to only a few of the film's anions, all on one side, and so may be reduced. The optical permittivity is from r²SCAN in VASP.", "check_against_measurements": {"summary": "This method failed its check, against internal photoemission from one group on 12 channels and photoemission from seven groups on silicon. Between channels, a change in the insulator's conduction edge over the channel's valence edge was 0.68 eV off (root mean square), where 0.5 was allowed and predicting no change gives 0.70. A change of insulator was 0.69 eV off for electrons, against 0.64, and 0.87 for holes, against 0.92. Without silica, both were about twice as far off as predicting no change. Against internal photoemission, the conduction edges of insulators other than silica lay 0.5 eV too low on silicon, on average, and 0.5 eV too high on germanium. Barriers for holes were 0.7 eV too high on average, and Al₂O₃'s and HfO₂'s on silicon 0.9 to 2.3 eV too high. Nine of the alloy channels weren't compared, SiGe among them. The channel's gap, which the barrier for electrons subtracts, is unchecked, as are the density, the permittivity and the bonds.", "properties": {}}, "caveats": ["The potential feels no long-range field, and it sets where the ions near the interface end up, and so the interface's dipole. Melting eight pairs again in r²SCAN moved their mean barriers by up to 0.7 eV, and the standard errors leave that out.", "A stack has a gap if r²SCAN gives it over 0.3 eV at its one k-point. The others are averaged in, and the mean is unsound if they are the majority.", "By our own rule, a cell is partly crystallised if its cations' strongest Bragg peak is over half a perfect crystal's. Glassy ones have 0.15 to 0.4 of it, and some lie between.", "The hybrid's gaps of these glasses can miss those of real films by about 2 eV either way. Silica's is 9.9 eV against a measured 8.9 (Afanas'ev and Stesmans, 2000)."], "percent_of_stacks_with_a_gap": 70.0, "channel_gap_ev": 1.741, "values": {"electron_barrier_ev": null, "hole_barrier_ev": null, "insulator_gap_ev": 5.793, "density_g_cm3": 3.131, "optical_permittivity": 3.585}, "standard_errors_of_sampling": {"electron_barrier_ev": null, "hole_barrier_ev": null, "insulator_gap_ev": 0.16, "density_g_cm3": 0.06, "optical_permittivity": 0.082}, "standard_deviation_between_stacks_ev": null, "with_the_glass_edges_from": {"r2scan": {"electron_barrier_ev": null, "hole_barrier_ev": null}, "hse06": {"electron_barrier_ev": null, "hole_barrier_ev": null}, "dielectric_dependent_pbe0_at_rest": {"electron_barrier_ev": null, "hole_barrier_ev": null}}, "tests_of_the_structures": {"stacks": {"calculated": 10, "passed": 10}, "cells_of_the_glass": {"calculated": 6, "passed": 6}}, "definitions": "The barrier for holes is the channel's valence edge less the insulator's, and that for electrons is the insulator's conduction edge less the channel's. By our own rule, the glass's valence edge passes over one filled level for every 20 anions, which in oxides usually puts it 0.2 to 0.7 eV under the highest, and with nitrogen can put it further. Its conduction edge passes over up to as many empty levels that are spread over fewer than ten atoms.", "notes_on_the_results": {"why_null": "Values of electron_barrier_ev, hole_barrier_ev and standard_deviation_between_stacks_ev that aren't known to be sound are left out."}, "run_times": ["r²SCAN and HSE06 on the channel's crystal in our DFT code (8 atoms): 85 s on 16 vCPUs (Intel Xeon).", "melt and quench of the insulator on the channel with PET-MAD, 10 runs (238 atoms): 1,126 to 1,318 s each on 16 vCPUs (AMD EPYC).", "r²SCAN relaxation of the stack in our DFT code, 10 runs (238 atoms): 188 to 605 s each on 16 vCPUs (AMD EPYC, Intel Xeon).", "melt, quench and vibrations of the glass with PET-MAD, on its energy's gradient, 6 runs (108 atoms): 3,731 to 4,130 s each on 4 vCPUs (AMD EPYC).", "r²SCAN relaxation of the glass in our DFT code, 6 runs (108 atoms): 197 to 462 s each on 16 vCPUs (AMD EPYC).", "levels of the glass in our DFT code, once with HSE06 and twice with dielectric-dependent PBE0, 6 runs (108 atoms): 349 to 421 s each on 16 vCPUs (AMD EPYC)."]}